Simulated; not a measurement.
{"formula": "LaZn2AlGe", "space_group": "P4/nmm", "property": "optical response and colour of a metal", "method": {"name": "r²SCAN", "program": "dft", "known_error": "In our tests on 21 metals, its reflectance near 633 nm missed the measured one by 4 percentage points in the median, but by 19 to 28 in copper, TiN and AuAl₂, and in an earlier test by 38 in VN."}, "notes": ["The spectrum is that of independent particles, without local fields or spin–orbit coupling. The free electrons' damping isn't calculated, but taken as 0.1 eV. The transitions between bands are smeared by 0.1 eV, and their lifetimes, which would smooth peaks and dips, are left out.", "A reflectance is a flat surface's at normal incidence, and the colour is that of its mirror reflection in daylight. They and ε are means over polarisations. The film is free-standing and has that mean ε, and the sunlight is AM1.5G. The sphere is far smaller than the wavelength, and a value for a range is a mean over photon energy. The dip is the lowest clear local minimum from 390 to 750 nm, and its place is only rough.", "r²SCAN misplaces the f levels of La, so the transitions from or to them are unreliable.", "The lowest plasmon is taken as the first energy at which ε₁ rises through zero with an ε₂ under 2, or under 5 if that zero is sharp. The strongest peak of energy loss can lie far higher. Over 8 eV ε₁ often grazes zero, so the plasmon can be many eV wide, and another zero could have counted. Its energy hasn't been tested against measurement."], "values": {"unscreened_plasma_energy_of_free_electrons_eV": 3.23, "least_unscreened_plasma_energy_over_polarisations_eV": 2.74, "polarisation_of_plasmon_and_onset": "across c", "lowest_plasmon_eV": 13.57, "interband_onset_eV": null, "reflectance_percent": {"450 nm": 54, "550 nm": 54, "633 nm": 54, "650 nm": 54}, "permittivity_at_633_nm": {"ε1": 3.2, "ε2": 23}, "dip_in_reflectance": {"wavelength_nm": 460, "reflectance_percent": 54}, "interband_ε2": {"0.5 eV": 60, "0.75 eV": 30, "1 eV": 38, "1.25 eV": 36, "1.5 eV": 27, "2 eV": 23, "3 eV": 20, "5 eV": 9.3}, "colour_CIELAB": {"L*": 79, "a*": 0, "b*": 0, "C*": 0}, "sunlight_absorbed_by_an_opaque_piece_percent": 42, "daylight_through_a_10_nm_film_percent": 19, "width_of_hyperbolic_range_eV": 0.0, "absorption_of_a_small_sphere_in_water_um2_per_um3": {"400 to 700 nm": 12, "700 to 1350 nm": 4.5}, "mean_interband_ε2_from_800_to_2500_nm": 36}, "structure": {"origin_choice": 2, "cell": {"a": 4.278, "c": 10.698}, "sites": [["La", "2c", 0.25, 0.25, 0.2474], ["Zn", "2a", 0.75, 0.25, 0], ["Zn", "2c", 0.25, 0.25, 0.6331], ["Al", "2b", 0.75, 0.25, 0.5], ["Ge", "2c", 0.25, 0.25, 0.8649]], "relaxed_in": "r²SCAN", "starting_structure": "a guess, made by putting other elements into another crystal's structure, and relaxing or resizing it with learned potentials"}, "ground_state": {"method": "r²SCAN", "program": "dft", "energy_above_hull_meV_per_atom": 0, "magnetic_order": "none"}, "notes_on_the_results": {"notes": ["The free electrons' plasma energy is 3.23 eV (3.5 across c and 2.7 along c). The plasmon is given for light polarised across c, where the crystal conducts best. That polarisation's ε₁ first rises through zero at 0.78 eV, but with an ε₂ of 38 that is too damped to count as a plasmon. The lowest zero that is sharp, or has little loss, is the plasmon at 13.57 eV.", "For light polarised across c, the ε₂ of the transitions between bands is already over 1 at 0.3 eV, the lowest energy that is looked at, so no onset is given. A clear window, in which it stays under 1 just above the plasmon, is looked for only where the plasmon lies under 5 eV.", "At 633 nm, depending on the polarisation, it reflects 52% across c and 58% along c, a contrast of 7 points by the unrounded values.", "The absorption of a small sphere of it in water has no strong, clear peak between 0.5 and 5 eV, but rises to 57 μm² per μm³ by 5 eV. The sphere's plasmon needs ε₁ near −3.5 and a small ε₂.", "From 2.47 eV to 2.87 eV, ε₁ is negative for one polarisation and positive for another, and that is the widest of several such stretches. But to count as hyperbolic it has to be larger in size than ε₂ in both, and no such range is 0.05 eV wide. Within that stretch it comes nearest at 2.64 eV, where ε is 1.4 + 21i across c and −1.2 + 20i along c."]}, "run_times": {"this_property": ["r²SCAN single point with independent-particle optics (10 atoms, 294 k-points, 81 empty bands): 22 min on 4 vCPUs (AMD EPYC)."]}}